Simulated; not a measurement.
{"formula": "Ba2MgZnBi4", "space_group": "I-4m2", "property": "Bader charges", "method": {"name": "r²SCAN+rVV10, with Bader's analysis of the density", "program": "our DFT code", "known_error": "In our tests on over 100 crystals, our DFT code's and VASP's mean charges of an element differed by 0.01 e in the median, and by about 0.3 e at most, in perchlorates, where our DFT code's match a calculation with all the electrons."}, "notes": ["Sites are numbered by element in the order of the structure's list, and are given only where an element's atoms differ by 0.05 e or more.", "A Bader charge is not an oxidation state: in a salt it's usually smaller, and in an alloy it also counts how the atoms share the space.", "Our own script averages the atoms' charges, and gives any maximum of the density on a bond between two like atoms of a non-metal or metalloid to those atoms.", "Electrons between the atoms, as in an electride, count as an atom's unless the density has a maximum there.", "The values leave out spin–orbit coupling."], "caution": "The crystal's structure or ground state is in some doubt; see the notes after the results.", "values": {"mean_charges_e": {"Ba": 1.25, "Mg": 1.54, "Zn": 0.1, "Bi": -1.04}, "charges_of_unlike_sites_e": {"Bi1": -1.49, "Bi2": -0.58}, "mean_basin_volumes_Å3": {"Ba": 29.3, "Mg": 7.5, "Zn": 20.7, "Bi": 43.8}}, "structure": {"cell": {"a": 4.62, "c": 24.539}, "sites": [["Ba", "4e", 0, 0, 0.1145], ["Mg", "2c", 0, 0.5, 0.25], ["Zn", "2d", 0, 0.5, 0.75], ["Bi", "4e", 0, 0, 0.3215], ["Bi", "4f", 0, 0.5, 0.5005]], "relaxed_in": "r²SCAN+rVV10", "starting_structure": "a calculated one from the Open Quantum Materials Database"}, "ground_state": {"method": "r²SCAN+rVV10", "program": "our DFT code", "energy_above_hull_meV_per_atom": 4, "magnetic_order": "none"}, "notes_on_the_results": {"notes": ["The remaining notes are on the crystal's structure and ground state.", "The ground state's bands, in r²SCAN+rVV10, touch or overlap only slightly, and that functional can close a real gap."]}, "run_times": {"this_property": ["Our DFT code, r²SCAN+rVV10 single point with Bader charges (8 atoms, 324 k-points): 44 s on 4 vCPUs (AMD EPYC)."]}}